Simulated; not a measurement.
{"series": "Permittivity and gap: a (101) superlattice of rutile TiO₂ and SnO₂, stress-free", "what_changes": "the number of planes of each", "about": "These values are gathered from the members' own records, and the series may have further members that aren't given here. A pair of members is compared in the methods that have both. The methods disagree on it if two put it in opposite orders, each by more than any stated margin, and it's otherwise too close to tell if one is within that margin. Signs are counted likewise. A percentage is null where the mean size is within the margin. Agreement between methods doesn't show that they're right.", "quantities": [{"quantity": "1000 over the mean static permittivity", "methods_and_checks": [{"for": ["TiO₂ alone"], "about": "DFT in VASP at 0 K, in small ordered cells, from structures that the learned potential PET-MAD proposed. Each functional has its own relaxations. A ferroelectric cell's permittivity is that of one frozen domain. So a dopant or strain that makes it more polar can lower it here, and yet raise it at room temperature, by bringing the Curie point nearer. No such permittivity has a check against measurements. Of the checks against measurements that bear on such cells, r²SCAN+rVV10 passed 1 and missed 2, as the members' records say. Undoped rutile TiO₂ is much too soft here. Its permittivity in r²SCAN+rVV10 is about 270 along a and 440 along c, against a measured 90 and 167 at room temperature, and 115 and 251 at 4 K (Samara and Peercy). So it probably turns polar too readily with strain or dopants. In PBEsol even the stress-free crystal distorts, by its vibration at (½, ½, ¼), which the real one doesn't."}, {"for": ["3 and 1", "2 and 1", "1 and 1", "2 and 2", "1 and 3"], "about": "DFT in VASP at 0 K, in small ordered cells, from structures that the learned potential PET-MAD proposed. Each functional has its own relaxations. A ferroelectric cell's permittivity is that of one frozen domain. So a dopant or strain that makes it more polar can lower it here, and yet raise it at room temperature, by bringing the Curie point nearer. No such permittivity has a check against measurements. Of the checks against measurements that bear on such cells, r²SCAN+rVV10 passed 1 and missed 2, as the members' records say. None was of a superlattice. Undoped rutile TiO₂ is much too soft here. Its permittivity in r²SCAN+rVV10 is about 270 along a and 440 along c, against a measured 90 and 167 at room temperature, and 115 and 251 at 4 K (Samara and Peercy). So it probably turns polar too readily with strain or dopants. In PBEsol even the stress-free crystal distorts, by its vibration at (½, ½, ¼), which the real one doesn't."}], "agreement": {"margin": 0.5, "all methods": {"on_each_pair's_order": {"agree": 14, "disagree": 1}}}}, {"quantity": "the gap, in eV", "methods_and_checks": [{"for": ["TiO₂ alone"], "about": "DFT in VASP at 0 K, in small ordered cells, from structures that the learned potential PET-MAD proposed. Each functional has its own relaxations, but for the hybrids and any G₀W₀, which are on the r²SCAN+rVV10 structures. Of the checks against measurements that bear on such cells, HSE06 passed 1 and missed none, as the members' records say."}, {"for": ["3 and 1", "2 and 1", "1 and 1", "2 and 2", "1 and 3"], "about": "DFT in VASP at 0 K, in small ordered cells, from structures that the learned potential PET-MAD proposed. Each functional has its own relaxations, but for the hybrids and any G₀W₀, which are on the r²SCAN+rVV10 structures. Of the checks against measurements that bear on such cells, HSE06 passed 1 and missed none, as the members' records say. None was of a superlattice."}], "agreement": {"margin": 0.02, "all methods": {"on_each_pair's_order": {"agree": 10, "disagree": 5}}}}, {"quantity": "1000 over the static permittivity normal to the layers", "methods_and_checks": ["DFT in VASP at 0 K, in small ordered cells, from structures that the learned potential PET-MAD proposed. Each functional has its own relaxations. A ferroelectric cell's permittivity is that of one frozen domain. So a dopant or strain that makes it more polar can lower it here, and yet raise it at room temperature, by bringing the Curie point nearer. No such permittivity has a check against measurements. Of the checks against measurements that bear on such cells, r²SCAN+rVV10 passed 1 and missed 2, as the members' records say. None was of a superlattice. Undoped rutile TiO₂ is much too soft here. Its permittivity in r²SCAN+rVV10 is about 270 along a and 440 along c, against a measured 90 and 167 at room temperature, and 115 and 251 at 4 K (Samara and Peercy). So it probably turns polar too readily with strain or dopants. In PBEsol even the stress-free crystal distorts, by its vibration at (½, ½, ¼), which the real one doesn't."], "agreement": {"margin": 0.6, "all methods": {"on_each_pair's_order": {"agree": 10, "disagree": 0}}}}, {"quantity": "the permittivity between fields of ±1 MV/cm normal to the layers", "methods_and_checks": ["DFT in VASP at 0 K, in small ordered cells, from structures that the learned potential PET-MAD proposed. Each functional has its own relaxations. Of the checks against measurements that bear on such cells, r²SCAN+rVV10 passed none and missed 1, as the members' records say. None was of a superlattice."], "agreement": {"margin": 1.3, "all methods": {"on_each_pair's_order": {"agree": 10, "disagree": 0}}}}]}